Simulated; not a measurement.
{"formula": "SrAgAlGe2", "space_group": "I-4m2", "property": "relaxed structure and formation energy", "method": {"name": "r²SCAN", "program": "dft", "known_error": "On alloys and other crystals with few anions or none in our tests, it missed measured formation enthalpies by 0.05 eV per atom and volumes by 1.5% on average. Its competing phases and elements may have used any of our builds. Put on one zero, their energies agreed within 0.13 meV per atom in nine of ten, but about one magnetic run in fifty ended in another state."}, "notes": ["A learned potential took the relaxation's first steps, and DFT finished it. No distortion of lower symmetry was looked for, except any that an order of spins or orbitals brings, so the crystal may be unstable against one.", "The hull is built from a list of measured and predicted phases of these elements, in the same method. Most of those were relaxed by a learned potential and then loosely by DFT, which in a few left the potential's cell as it was.", "In our tests the cohesive energies of 22 transition metals missed by 0.4 eV per atom on average, and a compound carries its elements' errors in proportion.", "The states at the Fermi level are averaged over about 0.1 eV.", "The formation energy is relative to fcc Sr (ferromagnetic in r²SCAN, unlike the real metal; the moments lower that metal by about 8 meV per Sr atom), fcc Ag, fcc Al and diamond Ge.", "Our list of phases has no other structure of this formula, so none was compared."], "structure": {"cell": {"a": 4.392, "c": 11.072}, "sites": [["Sr", "2a", 0, 0, 0], ["Ag", "2c", 0, 0.5, 0.25], ["Al", "2d", 0, 0.5, 0.75], ["Ge", "4e", 0, 0, 0.3841]], "relaxed_in": "r²SCAN", "before_relaxation": {"source": "a calculated one from the Alexandria database", "space_group": "I-4m2", "cell": {"a": 4.392, "c": 11.352}, "sites": [["Sr", "2a", 0, 0, 0], ["Ag", "2c", 0, 0.5, 0.25], ["Al", "2d", 0, 0.5, 0.75], ["Ge", "4e", 0, 0, 0.3852]]}}, "values": {"formation_energy_eV_per_atom": -0.359, "energy_above_hull_meV_per_atom": 67, "cohesive_energy_eV_per_atom": 3.56, "band_gap_eV": 0.0, "states_at_fermi_level_per_eV_per_atom": 0.39, "unenhanced_sommerfeld_coefficient_mJ_per_K2_per_mol_of_atoms": 0.91, "density_g_per_cm3": 5.72, "volume_Å3_per_atom": 21.36, "magnetic_order": "none", "dimensions_of_bonding": 3, "is_polar": false, "nearest_neighbours_Å": {"Ge–Ge": 2.57, "Ag–Ge": 2.65, "Al–Ge": 2.65, "Sr–Ge": 3.36}, "neighbours": {"Sr": "8 Ge at 3.36 Å, 4 Ag at 3.53 Å and 4 Al at 3.53 Å", "Ag": "4 Ge at 2.65 Å, 4 Al at 3.11 Å and 4 Sr at 3.53 Å", "Al": "4 Ge at 2.65 Å, 4 Ag at 3.11 Å and 4 Sr at 3.53 Å", "Ge": "1 Ge at 2.57 Å, 2 Ag at 2.65 Å, 2 Al at 2.65 Å and 4 Sr at 3.36 Å"}, "lowest_mixture_of_other_formulas": [{"formula": "SrAg2Ge2", "space_group": "I4/mmm", "share_of_atoms": 0.5, "formation_energy_eV_per_atom": -0.362, "structure_is_from": "the Materials Project"}, {"formula": "SrAl2Ge2", "space_group": "P-3m1", "share_of_atoms": 0.5, "formation_energy_eV_per_atom": -0.489, "structure_is_from": "the Materials Project"}], "energy_above_that_mixture_meV_per_atom": 67}, "notes_on_the_results": {"notes": ["No moments survive from a start with parallel spins."]}, "run_times": {"relaxation_and_ground_state": ["The learned potential PET-MAD, first guess at the structure, which DFT may not use (5 atoms): 15 s on 4 vCPUs (Intel Xeon).", "r²SCAN single point, 4 runs (5 atoms): from 6 s (288 k-points, light settings) to 9 s (864 k-points) on 4 vCPUs (AMD EPYC), summing to 32 s.", "r²SCAN relaxation, 2 runs (5 atoms): 14 s (400 k-points, 5 steps) and 26 s (864 k-points, 6 steps) on 4 vCPUs (AMD EPYC).", "r²SCAN single point with band energies (5 atoms, 400 k-points, bands at 184 k-points): 19 s on 4 vCPUs (AMD EPYC).", "Together these used 7.1 vCPU-minutes."]}}